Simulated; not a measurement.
{"defect": "a vacancy of N", "passivant": "F", "place": "1.5 Å into the amorphous Si₃N₄ from interface 1, the Ga face, (0001), of GaN under Si₃N₄", "stack": "Si₃N₄ on the polar faces of GaN", "series": ["the passivants of one N vacancy (at N240, a vacancy of N) in a stack of Si₃N₄ on the polar faces of GaN, by the passivant", "F at the N vacancy of amorphous Si₃N₄ in a stack of Si₃N₄ on the polar faces of GaN, by its depth at interface 1, the Ga face, (0001), of GaN under Si₃N₄", "F, at the vacancy that N240 leaves in a stack of Si₃N₄ on the polar faces of Al₀.₂₅Ga₀.₇₅N, and in stacks of the same bonding, by the channel's share of Al"], "model": "The clean cell has 292 atoms and is 11.5 × 11.5 Å in the plane. It repeats 12 Å of GaN and 11 Å of amorphous Si₃N₄, with no vacuum. In the plane the GaN has r²SCAN's lattice constant (a = 3.184 Å). The film is one small network of about 3.0 g/cm³, which stands in for the glass. 10% of its atoms are H, which its band edges and permittivity leave out. Interface 1 has 13 Ga–N bonds to the film. Interface 2 has seven N–Si bonds to the film, with three threefold N atoms left unbonded to it. Both faces' bonding was chosen by counting electrons, to fill every bond and to offset the crystal's polarisation. In r²SCAN the highest filled level, which lies mostly on N in the film, is 0.4 eV over the channel's valence edge. The cell has one twofold N atom, five fourfold N atoms and one fivefold Si atom. The cell is one of 48 networks that were annealed by switching bonds under a model of springs, with 21 H atoms on chosen sorts of site. The learned potential PET-MAD relaxed the lowest, and r²SCAN chose among eight for a low energy, a clean gap, a small field in the channel and a usual density. The cell was aged until 47 anneals and pushes with PET-MAD proposed nothing that r²SCAN put 0.01 eV lower. r²SCAN then relaxed its atoms and its period. A real interface has many local structures, and this is only one.", "method": "Plane-wave PAW DFT in our DFT code, with waves that fade out about a cutoff of 510 eV and end at 561, the one k-point (¼, ¼, ¼) and 0.01 eV of Gaussian smearing. The meta-GGA r²SCAN and the screened hybrid HSE06 each relaxed all the atoms, at a fixed lattice. The learned potential PET-MAD, which knows no charge, relaxed 72 starts of the bare defect and 87 with the passivant, and proposed their forms. Rough neutral single points, and then the relaxed states' orbitals, suggested which charges could be stable with the Fermi level between about 0.0 and 4.8 eV on HSE06's scale below. No charge past ±4 was tried, nor past ±2 in a cell that differs from the clean one only by an O atom or an added H. r²SCAN relaxed the likeliest forms, and any that were built by rule, with the charge +3, +2, +1, 0, −1, −2 or −3 when bare and +2, +1 or 0 with the passivant. In each charge that the bare defect or the passivated one held, it also relaxed any new form among the lowest two that another learned potential found from those forms and 32 or more distortions. For the bare and the passivated defect that search had two rounds, whose starts and forms are counted together, repeats included. The second had more and other distortions, and handed up to twice as many forms to r²SCAN. HSE06 relaxed the lowest of them, and further starts. Each charge's lowest state was then solved again with a free spin and a search for lower electronic states. A charge counts only if it stays at the defect, and its periodic images are removed by this study's own solution of Komsa and Pasquarello's model for layered dielectrics. The single points are only of the charges that HSE06 holds. So small a cell can't show a shallow level. A layer's band edges are calculated apart, in the same functional on a k-mesh, and lined up by the potential at its inner atoms. They are the bulk material's, and lack a thin layer's confinement, though a monolayer's are those of the lone sheet. A crystal's have r²SCAN's shift from spin–orbit coupling, which nothing else has, and a glass's lie in the tails of its bands. No energy has vibrations or temperature.", "known_errors": "Against 10 measured activation energies of H₂'s reaction with dangling bonds and of the H's loss, with zero-point terms, HSE06 was 0.35 eV off on average (16% of their size). That missed our marks, but beat predicting no change between like cases. The others' mean misses were: HISS 0.36 eV (17%), r²SCAN 0.39 eV (18%). At the Si and Ge of a channel, its barriers counted from H₂ in the gas were on average 0.33 eV too low (21%), and its energies to free an H atom 0.48 eV too high (18%). Some of the measured barriers count from H₂ dissolved in the oxide, which could move that first error by 0.1 eV (6%) either way. Those are all in Si, SiGe, SiC or SiO₂, and no other material's, passivant's or step's energy was checked. r²SCAN's anharmonic X–H stretches were on average 2.6% from 12 measured ones, some of them on free surfaces. That failed our check, as it did no better between like cases than predicting no change. Against 10 measured levels of dangling bonds at Si and SiC under SiO₂, HSE06 was 0.58 eV off on average (28% of the gap). That failed our check, as it did no better between like cases than predicting no change. On Si its +1/0 levels were on average 0.31 eV too low (28%), and its 0/−1 levels 0.13 eV too high (12%). On SiC those of a C adatom over a second-layer C, which may not be the measured centre, were 2.01 eV too high (62%). On the hollow site, which was tried afterwards, its +1/0 level was 0.43 eV too low (13%), and its 0/−1 level 0.92 eV too high (28%). Against 46 measured levels of main-group defects in bulk crystals, placed in the middle of such stacks' channels, HSE06 gave a value for 43, and was 0.13 eV off on average (7% of the gap). That missed our marks, but beat predicting no change between like cases. Against 24 measured levels of transition metals placed likewise, HSE06 was 0.18 eV off on average (13% of the gap). That passed our check. Against 9 measured levels in insulators, which are less surely assigned, HSE06 gave a value for 7, and was 0.54 eV off on average (8% of the insulator's calculated gap), mostly too low. That missed our marks, but beat predicting no change between like cases. Against 36 measured valence offsets at insulators, HSE06 was 0.73 eV off on average (36% of their size), mostly too low. That missed our marks, but beat predicting no change between like cases. HSE06's isotropic hyperfine couplings were a median of 22% from 9 measured ones. That missed our marks, but beat predicting no change between like cases. This stack's HSE06 barrier for holes from amorphous Si₃N₄ into GaN, at its (0001) face, is 0.10 eV (23%) over the median of 4 laboratories' measurements, which span 1.6 eV. This stack's HSE06 barrier for holes from GaN into amorphous Si₃N₄, at its (000-1) face, is 0.51 eV (11% of the latter layer's calculated gap) under the median of 2 laboratories' measurements. At the nitride's K centre (a dangling bond on Si with three N behind it), HSE06 had the neutral's spin on that Si, as measured, at 6 of 6 sites, and the measured negative U at 2 of 6 sites (with no value at 1). The mean of its two levels was 1.22 eV too low (27% of the gap). This is no independent check. A 4×4 k-mesh moved r²SCAN's formation energies of seven defects by up to 0.03 eV (about 1%) in a stack on Si that is 12 Å wide, and a Si vacancy's by 0.18 eV (about 5%) in one of 11 Å. The search for forms had one round unless the method says two, and it can miss a lower one, above all in a glass. After one round, a harder search put some charge over 0.1 eV lower in r²SCAN in 18 of 70 random defects, by 0.55 eV on average (19% of those formation energies) and up to 1.3. After two, a third round did so in 8 of 50 others, by 0.47 eV on average (23% of those formation energies) and up to 1.0. A state with fewer than two unpaired electrons had our DFT code's light search for lower electronic states, and its standard one lowered none of 180 such states. In 139 defects, VASP's r²SCAN levels on the same structures differed by 0.02 eV on average (0.8% of the first layer's HSE06 gap). In 73 cases drawn at random, a wider search from another seed found a passivated form over 0.1 eV lower in r²SCAN for 21, by up to 3.44 eV (74% of its binding energy). In 69 cases, VASP's r²SCAN binding energy on the same structures differed by 0.03 eV on average (0.5%).", "notes": ["The lone interstitial: In HSE06's charge −1 it brings the new bonds Si190–N245, Si206–N269 and Si206–F293. Charge +1 is lower in part of the gap, with holes in a new bond between two of the stack's anions beside the F.", "In HSE06 the valence band of amorphous Si₃N₄ reaches into the gap of GaN, to 0.49 eV, so a level or a Fermi level under that lies in that band.", "Bare: In charge 0 the atoms ended in different forms in HSE06 and r²SCAN, so part of their difference is one of structure.", "Bare: In HSE06's charge +1, 0 and −1 one of the stack's own H atoms has left its bond (N153–H154), which makes another defect. Its energy and levels include that reaction.", "Bare: The defect may have further levels in its own layer's wider gap, since a charge whose orbital lies in the bands of GaN can't be kept on it here.", "With the passivant: In HSE06's charge +2 and +1 one of the stack's own H atoms has left its bond (N153–H154), which makes another defect. Its energy and levels include that reaction.", "With the passivant: The defect may have further levels in its own layer's wider gap, since a charge whose orbital lies in the bands of GaN can't be kept on it here.", "With the passivant: A level within about 1 eV of an edge of amorphous Si₃N₄ may be that of a carrier which the glass traps by itself, beside the defect."], "conventions": "Edges, levels and orbitals count from each functional's own valence edge of GaN, where that layer comes nearest to the bare defect, though a lone interstitial inside that layer counts from the edge at its own place. A built-in field makes that edge vary with depth, which moves any energy that changes the charge. A binding energy is what it takes to remove the passivant, and a reaction energy is negative where passivation gives energy off. An energy at an edge or at mid-gap has the Fermi level there in GaN, and each defect in its lowest held charge. Atoms keep their numbers in the clean stack, added ones follow those, and z runs across the layers. Each near atom is at its periodic image nearest the defect, so a bond may cross the cell's edge. An IAO charge is an atom's charge in our DFT code's intrinsic atomic orbitals.", "band_edges_eV": {"HSE06": {"GaN": {"valence": 0.0, "conduction": 3.21}, "amorphous Si₃N₄": {"valence": 0.49, "conduction": 4.93}}, "HISS": {"GaN": {"valence": 0.0, "conduction": 4.06}, "amorphous Si₃N₄": {"valence": 0.39, "conduction": 5.67}}, "TASK": {"GaN": {"valence": 0.0, "conduction": 3.11}, "amorphous Si₃N₄": {"valence": 0.56, "conduction": 5.07}}, "r²SCAN": {"GaN": {"valence": 0.0, "conduction": 2.36}, "amorphous Si₃N₄": {"valence": 0.55, "conduction": 4.11}}, "G₀W₀ from HSE06, in the bulk crystal, on HSE06's scale, with no like correction to the defect's levels": {"known_error": "G₀W₀'s edges aren't shown to be better than the hybrids'. It has no vertex terms or vibrations, its gap of Si is 1.41 eV, or 26% over the 1.12 measured at room temperature, and a start from r²SCAN made seven crystals' gaps 6 to 15% narrower.", "GaN": {"valence": -0.8, "conduction": 3.11}}}, "binding_energy_eV": {"against a free F atom": {"with both in charge +1": {"HSE06": 4.17, "HISS": 4.3, "r²SCAN": 4.54}, "with both in charge 0": {"HSE06": 5.74, "HISS": 6.01, "r²SCAN": 5.91}, "at the valence edge": {"HSE06": 6.24, "HISS": 6.87, "r²SCAN": 5.92}, "at mid-gap": {"HSE06": 4.77, "HISS": 4.96, "r²SCAN": 5.18}, "at the conduction edge": {"HSE06": 4.56, "HISS": 4.32, "r²SCAN": 4.98}}, "against interstitial F, as found at one place 4.7 Å into the amorphous Si₃N₄": {"at the valence edge, with that as the fluoride ion": {"HSE06": 5.16, "r²SCAN": 3.86}, "at mid-gap, with that as the fluoride ion": {"HSE06": 2.08, "r²SCAN": 1.94}, "at the conduction edge, with that as the fluoride ion": {"HSE06": 0.27, "r²SCAN": 0.55}, "at the valence edge, with that in its lowest charge, which in HSE06 is +1": {"HSE06": 0.75, "r²SCAN": 0.93}, "at mid-gap, with that in its lowest charge, which in HSE06 is +1": {"HSE06": 0.89, "r²SCAN": 1.37}}}, "reaction_energy_at_mid-gap_eV": {"exchanging atoms with F₂ molecules": {"HSE06": -3.99, "HISS": -4.31, "r²SCAN": -4.33}, "from HF, giving off 1/2 H₂": {"HSE06": -1.08, "HISS": -1.27, "r²SCAN": -1.51}}, "effect on the gap of GaN": {"bare, it has a deep level in the gap; with the passivant, it has a deep level in the gap": ["HSE06", "HISS", "TASK", "r²SCAN"]}, "lowest_held_charges_as_the_Fermi_level_rises_through_that_gap": {"bare": {"HSE06": ["+1", "−1"], "HISS": ["+1", "−1"], "TASK": ["+1", "−1"], "r²SCAN": ["+1", "−1"]}, "passivated": {"HSE06": ["+2", "0"], "HISS": ["+2", "0"], "TASK": ["+2", "0"], "r²SCAN": ["+2", "0"]}}, "charge_transition_levels_eV": {"bare": {"+1/0, which are never the lowest together in HSE06": {"HSE06": 2.58, "HISS": 3.07, "TASK": 2.08, "r²SCAN": 1.91}, "+1/−1": {"HSE06": 2.3, "HISS": 2.72, "TASK": 1.7, "r²SCAN": 1.67}, "0/−1, which are never the lowest together in HSE06": {"HSE06": 2.03, "HISS": 2.37, "TASK": 1.32, "r²SCAN": 1.43}}, "passivated": {"+2/+1, which are never the lowest together in HSE06": {"HSE06": 2.07, "HISS": 2.57, "TASK": 1.66, "r²SCAN": 1.38}, "+2/0": {"HSE06": 1.54, "HISS": 1.97, "TASK": 1.1, "r²SCAN": 0.96}, "+1/0, which are never the lowest together in HSE06": {"HSE06": 1.01, "HISS": 1.37, "TASK": 0.53, "r²SCAN": 0.54}}}, "agreement_of_the_functionals": {"spread_of_the_binding_energy_at_mid-gap": "0.41 eV, or 9% of HSE06's binding energy", "all_give_the_reaction_with_the_elements_one_sign": true}, "bare_at_mid-gap_in_HSE06": [{"charge": "+1", "net_spin_moment_mu_B": 0, "atoms": [{"atom": "Si229", "bonds_angstrom": {"N291": 1.744, "N285": 1.772, "N242": 1.797, "Si218": 2.461}, "bond_angles_degrees": [88.7, 89.4, 93.9, 98.9, 129.5, 139.9], "iao_charge": 0.97, "iao_charge_in_the_clean_stack": 1.46}, {"atom": "Si218", "bonds_angstrom": {"N276": 1.75, "N269": 1.759, "N153": 1.767, "Si229": 2.461}, "bond_angles_degrees": [92.2, 104.5, 109.7, 113.3, 117.3, 118.5], "iao_charge": 1.2, "iao_charge_in_the_clean_stack": 1.47}, {"atom": "Ga142", "bonds_angstrom": {"N121": 1.872, "N126": 1.875, "N135": 1.885}, "bond_angles_degrees": [116.7, 118.0, 120.1], "iao_charge": 0.93, "iao_charge_in_the_clean_stack": 0.89}, {"atom": "N153", "bonds_angstrom": {"Si218": 1.767, "Si200": 1.799, "Ga144": 1.99}, "bond_angles_degrees": [115.7, 117.3, 119.5], "iao_charge": -1.03, "iao_charge_in_the_clean_stack": -0.89}, {"atom": "H154", "bonds_angstrom": {"N272": 1.025}, "iao_charge": 0.32, "iao_charge_in_the_clean_stack": 0.32}], "distances_across_the_defect_angstrom": {"Si229–Si218": 2.46, "Si229–Ga142": 3.98, "Si218–Ga142": 4.06}, "new_bonds_angstrom": {"H154–N272": 1.03, "Si218–Si229": 2.46}, "broken_bonds_angstrom": {"N153–H154": 2.28}, "largest_move_of_a_host_atom_angstrom": {"within 5 Å": 1.41, "beyond": 0.2}, "localised_orbitals": [{"eV": 3.53, "spin": "both", "filling": 0.0, "share_on_the_near_atoms": 0.53, "largest_shares": {"Ga142": 0.24, "Si229": 0.07, "N135": 0.06, "N121": 0.05}}], "included_correction_for_periodic_images_eV": 0.1}], "passivated_in_HSE06": [{"charge": "+2", "net_spin_moment_mu_B": 0, "atoms": [{"atom": "F293", "bonds_angstrom": {"Si229": 1.594}, "iao_charge": -0.47}, {"atom": "N153", "bonds_angstrom": {"Si218": 1.703, "Si200": 1.803, "Ga144": 2.033}, "bond_angles_degrees": [107.3, 118.0, 123.6], "iao_charge": -1.03, "iao_charge_in_the_clean_stack": -0.89}, {"atom": "H154", "bonds_angstrom": {"N272": 1.021}, "iao_charge": 0.32, "iao_charge_in_the_clean_stack": 0.32}], "new_bonds_angstrom": {"H154–N272": 1.02, "Si229–F293": 1.59}, "broken_bonds_angstrom": {"N153–H154": 2.37}, "largest_move_of_a_host_atom_angstrom": {"within 5 Å": 1.4, "beyond": 0.15}, "included_correction_for_periodic_images_eV": 0.44}, {"charge": "+1", "net_spin_moment_mu_B": 1, "atoms": [{"atom": "F293", "bonds_angstrom": {"Si229": 1.723, "Ga142": 1.983}, "bond_angles_degrees": [175.9], "iao_charge": -0.46}, {"atom": "Si229", "bonds_angstrom": {"F293": 1.723, "N291": 1.729, "N242": 1.762, "N285": 1.818}, "bond_angles_degrees": [88.2, 91.3, 96.3, 99.6, 100.6, 161.2], "iao_charge": 1.32, "iao_charge_in_the_clean_stack": 1.46}, {"atom": "N153", "bonds_angstrom": {"Si218": 1.739, "Si200": 1.805, "Ga144": 2.021}, "bond_angles_degrees": [113.5, 116.5, 121.7], "iao_charge": -1.03, "iao_charge_in_the_clean_stack": -0.89}, {"atom": "H154", "bonds_angstrom": {"N272": 1.023}, "iao_charge": 0.32, "iao_charge_in_the_clean_stack": 0.32}], "new_bonds_angstrom": {"Ga142–F293": 1.98, "H154–N272": 1.02, "Si229–F293": 1.72}, "broken_bonds_angstrom": {"N153–H154": 2.31}, "largest_move_of_a_host_atom_angstrom": {"within 5 Å": 1.41, "beyond": 0.16}, "hirshfeld_spins": {"Si229": 0.27, "Si218": 0.22, "N285": 0.11, "N276": 0.1}, "hyperfine_couplings_MHz": [{"atom": "F293", "isotope": "F-19", "isotropic": 492.1, "principal_values": [380.9, 385.9, 709.7]}, {"atom": "Si229", "isotope": "Si-29", "isotropic": -317.7, "principal_values": [-372.2, -292.7, -288.1]}, {"atom": "Si218", "isotope": "Si-29", "isotropic": -94.3, "principal_values": [-136.3, -74.0, -72.7]}, {"atom": "N285", "isotope": "N-14", "isotropic": 24.9, "principal_values": [18.4, 18.6, 37.6]}], "localised_orbitals": [{"eV": 2.28, "spin": "down", "filling": 0.0, "share_on_the_near_atoms": 0.77, "largest_shares": {"Si229": 0.26, "Si218": 0.21, "N285": 0.1, "N276": 0.09}}], "included_correction_for_periodic_images_eV": 0.12}, {"charge": "0", "net_spin_moment_mu_B": 0, "atoms": [{"atom": "F293", "bonds_angstrom": {"Si229": 1.843, "Ga142": 1.889}, "bond_angles_degrees": [159.4], "iao_charge": -0.48}], "new_bonds_angstrom": {"Ga142–F293": 1.89, "Si218–Si229": 2.4, "Si229–F293": 1.84}, "largest_move_of_a_host_atom_angstrom": {"within 5 Å": 0.48, "beyond": 0.15}, "included_correction_for_periodic_images_eV": 0.0, "near_atoms_angstrom": {"F293": [0.0, 0.0, 0.0], "Si229": [0.42, -0.13, 1.79], "Ga142": [0.12, -0.24, -1.87], "N242": [-1.3, -0.01, 2.25], "N291": [0.58, 1.61, 2.01], "H159": [-0.81, 2.57, -0.11], "N121": [0.59, 1.53, -2.36], "N135": [-1.68, -0.73, -2.28], "H156": [-2.75, 0.43, 0.98], "Si218": [1.74, -2.08, 1.3], "N126": [1.46, -1.56, -2.28], "H160": [2.45, 2.01, -0.06], "N276": [0.73, -3.13, 0.34], "Ga136": [-0.75, 2.77, -1.65], "Si194": [-1.06, 1.65, 2.75], "N253": [-2.15, -2.65, 0.18], "Ga137": [2.34, 1.99, -1.63]}}], "higher_forms_with_the_passivant": {"charge +2": {"HSE06": [{"eV_higher": 0.14, "net_spin_moment_mu_B": 0, "new_bonds_angstrom": {"Ga142–H159": 1.8, "H154–N272": 1.02, "H159–Si229": 1.69, "Si218–F293": 1.83, "Si229–F293": 1.71}, "broken_bonds_angstrom": {"Ga136–H159": 3.65, "N153–H154": 2.39}}], "r²SCAN": [{"eV_higher": 0.14, "net_spin_moment_mu_B": 0, "new_bonds_angstrom": {"Ga142–H159": 1.78, "H154–N272": 1.02, "H159–Si229": 1.69, "Si218–F293": 1.83, "Si229–F293": 1.71}, "broken_bonds_angstrom": {"Ga136–H159": 3.63, "N153–H154": 2.36}}, {"eV_higher": 0.22, "net_spin_moment_mu_B": 0, "new_bonds_angstrom": {"Si218–N290": 2.07, "Si229–F293": 1.6}}, {"eV_higher": 0.39, "net_spin_moment_mu_B": 0, "new_bonds_angstrom": {"Ga142–H159": 1.79, "H159–Si229": 1.68, "Si218–F293": 1.81, "Si229–F293": 1.73}, "broken_bonds_angstrom": {"Ga136–H159": 3.64}}]}, "charge +1": {"r²SCAN": [{"eV_higher": 0.7, "net_spin_moment_mu_B": 1, "new_bonds_angstrom": {"H154–N272": 1.02, "Si218–F293": 1.89, "Si229–F293": 1.67}, "broken_bonds_angstrom": {"N153–H154": 2.35}}]}, "charge 0": {"r²SCAN": [{"eV_higher": 0.07, "net_spin_moment_mu_B": 0, "new_bonds_angstrom": {"Ga142–F293": 1.88, "H154–N272": 1.03, "Si218–Si229": 2.41, "Si229–F293": 1.86}, "broken_bonds_angstrom": {"N153–H154": 2.25}}, {"eV_higher": 0.61, "net_spin_moment_mu_B": 0, "new_bonds_angstrom": {"Ga142–F293": 1.98, "H154–Si218": 1.66, "H154–Si229": 1.57, "Si229–F293": 1.74}, "broken_bonds_angstrom": {"N153–H154": 2.39}}, {"eV_higher": 0.75, "net_spin_moment_mu_B": 0, "new_bonds_angstrom": {"Ga142–Si229": 2.54, "Si218–F293": 1.73, "Si229–F293": 1.78}, "broken_bonds_angstrom": {"Si229–N285": 3.06}}]}}, "run_times": ["r²SCAN relaxation in our DFT code, 44 runs (291 to 293 atoms): 60 to 1,205 s each on 16 vCPUs (AMD EPYC, Intel Xeon).", "search of the defect's forms with the learned potential PET-MAD, 6 runs (291 to 293 atoms): 530 to 980 s each on 16 vCPUs (AMD EPYC, Intel Xeon).", "r²SCAN single point with a search for lower states in our DFT code, 6 runs (291 to 292 atoms): 124 to 298 s each on 16 vCPUs (AMD EPYC, Intel Xeon).", "r²SCAN rough single points on the proposed forms in our DFT code, 21 runs (291 to 293 atoms): 28 to 349 s each on 16 vCPUs (AMD EPYC, AMD EPYC 9755, Intel Xeon, Intel Xeon 6975P-C).", "relaxations with a learned potential, and not DFT, 18 runs (291 to 293 atoms): 5 to 19 s each on one shared H100.", "HSE06 relaxation in our DFT code, 7 runs (291 to 293 atoms): 333 to 727 s each on 16 vCPUs (AMD EPYC, Intel Xeon).", "HSE06 single point with a search for lower states in our DFT code, 4 runs (292 to 293 atoms): 599 to 805 s each on 32 vCPUs (AMD EPYC).", "HSE06 relaxation in our DFT code, 3 runs (291 to 293 atoms): 540 to 1,140 s each on 32 vCPUs (AMD EPYC, Intel Xeon).", "HSE06 single point with a search for lower states in our DFT code, 3 runs (291 atoms): 35 to 39 s each on one H200.", "HISS single point with a search for lower states in our DFT code, 3 runs (291 atoms): 49 to 65 s each on one H200.", "HISS single point with a search for lower states in our DFT code (292 atoms): 620 s on 32 vCPUs (AMD EPYC).", "TASK single point with a search for lower states in our DFT code, 4 runs (291 to 292 atoms): 135 to 289 s each on 16 vCPUs (AMD EPYC, Intel Xeon).", "r²SCAN relaxation in our DFT code, 33 runs (292 to 293 atoms): 12 to 31 s each on one H100.", "r²SCAN single point with a search for lower states in our DFT code, 8 runs (292 to 293 atoms): 12 to 22 s each on one H100.", "HSE06 relaxation in our DFT code, 4 runs (292 atoms): 18 to 31 s each on one H100.", "HSE06 single point with a search for lower states in our DFT code, 3 runs (292 atoms): 41 to 51 s each on one H100.", "HISS single point with a search for lower states in our DFT code, 3 runs (292 atoms): 54 to 67 s each on one H100.", "TASK single point with a search for lower states in our DFT code, 3 runs (292 atoms): 14 to 19 s each on one H100."]}